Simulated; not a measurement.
{"formula": "PbZrO3", "space_group": "I4/mcm", "property": "shifts of the vibrations at Γ with pressure", "method": {"name": "harmonic modes at Γ, from force constants by perturbation theory in r²SCAN, in cells with 2% less and more volume, with the shape and atoms relaxed", "program": "The DFT code, with our own scripts for the modes and their slopes", "known_error": "In our tests on 14 insulators without moments, half of 62 measured slopes, all under 10 cm⁻¹ per GPa, were met within 0.4, and nine in ten within 1.1."}, "notes": ["A Grüneisen parameter is −d ln ν/d ln V, and a slope is that times the frequency over the bulk modulus, both at zero pressure and 0 K.", "A line whose frequency is imaginary or zero is given no shift.", "Under 50 cm⁻¹ neither a Grüneisen parameter nor a slope counts as a value, since a small error in the forces can change them much.", "In our tests, two codes' Grüneisen parameters differed by up to 0.15 for lines above 170 cm⁻¹, and mostly by up to 0.4 for those from 90 to 150, and none under 90 was compared. For a line near 90 cm⁻¹ that pressure softens fast, they were −5.9 and −4.4.", "Polar modes are taken at their transverse frequencies.", "A negative frequency is an imaginary one.", "Wavevectors q are in the reciprocal axes of the conventional cell.", "The vibrations are calculated without spin–orbit coupling, which can shift them with such heavy atoms.", "The remaining notes are on the crystal's structure and ground state.", "The gap in r²SCAN is typically 20 to 30% too narrow, by our tests.", "With spin–orbit coupling a gap in r²SCAN is usually too narrow, so it needn't be nearer the real one than the gap without."], "caution": "Some of these results are doubtful; see the notes after them.", "structure": {"cell": {"a": 5.807, "c": 8.388}, "sites": [["Pb", "4b", 0, 0.5, 0.25], ["Zr", "4c", 0, 0, 0], ["O", "4a", 0, 0, 0.25], ["O", "8h", 0.1956, 0.6956, 0]], "relaxed_in": "r²SCAN", "starting_structure": "a calculated one from the Open Quantum Materials Database"}, "values": {"highest_mode_slope_cm-1_per_GPa": null, "highest_mode_gruneisen_parameter": null, "least_gruneisen_parameter_of_modes_from_50_cm-1": null, "modes": [{"frequency_cm-1": -102, "symmetry": "A2u", "allowed_in": "infrared", "gruneisen_parameter": null, "slope_cm-1_per_GPa": null, "kinetic_energy_and_motion": "O 65%, Pb 29%"}, {"frequency_cm-1": -98, "symmetry": "Eg", "allowed_in": "Raman", "gruneisen_parameter": null, "slope_cm-1_per_GPa": null, "kinetic_energy_and_motion": "O 85%, Pb 15%"}, {"frequency_cm-1": -63, "symmetry": "Eu", "allowed_in": "infrared", "gruneisen_parameter": null, "slope_cm-1_per_GPa": null, "kinetic_energy_and_motion": "O 62%, Pb 30%"}, {"frequency_cm-1": 46, "symmetry": "B2g", "allowed_in": "Raman", "gruneisen_parameter": null, "slope_cm-1_per_GPa": null, "kinetic_energy_and_motion": "Pb 98%"}, {"frequency_cm-1": 67, "symmetry": "Eg", "allowed_in": "Raman", "gruneisen_parameter": null, "slope_cm-1_per_GPa": null, "kinetic_energy_and_motion": "Pb 83%, O 17%"}, {"frequency_cm-1": 169, "symmetry": "Eu", "allowed_in": "infrared", "gruneisen_parameter": null, "slope_cm-1_per_GPa": null, "kinetic_energy_and_motion": "Zr 56%, O 34%"}, {"frequency_cm-1": 176, "symmetry": "A2u", "allowed_in": "infrared", "gruneisen_parameter": null, "slope_cm-1_per_GPa": null, "kinetic_energy_and_motion": "Zr 65%, O 24%"}, {"frequency_cm-1": 207, "symmetry": "Eu", "allowed_in": "infrared", "gruneisen_parameter": null, "slope_cm-1_per_GPa": null, "kinetic_energy_and_motion": "O 87%"}, {"frequency_cm-1": 240, "symmetry": "B1u", "allowed_in": "neither Raman nor infrared", "gruneisen_parameter": null, "slope_cm-1_per_GPa": null, "kinetic_energy_and_motion": "O 100%"}, {"frequency_cm-1": 248, "symmetry": "A1g", "allowed_in": "Raman", "gruneisen_parameter": null, "slope_cm-1_per_GPa": null, "kinetic_energy_and_motion": "O 100%"}, {"frequency_cm-1": 292, "symmetry": "A1u", "allowed_in": "neither Raman nor infrared", "gruneisen_parameter": null, "slope_cm-1_per_GPa": null, "kinetic_energy_and_motion": "Zr 100%"}, {"frequency_cm-1": 292, "symmetry": "Eu", "allowed_in": "infrared", "gruneisen_parameter": null, "slope_cm-1_per_GPa": null, "kinetic_energy_and_motion": "Zr 94%"}, {"frequency_cm-1": 311, "symmetry": "Eg", "allowed_in": "Raman", "gruneisen_parameter": null, "slope_cm-1_per_GPa": null, "kinetic_energy_and_motion": "O 98%"}, {"frequency_cm-1": 344, "symmetry": "B2g", "allowed_in": "Raman", "gruneisen_parameter": null, "slope_cm-1_per_GPa": null, "kinetic_energy_and_motion": "O 98%"}, {"frequency_cm-1": 481, "symmetry": "Eu", "allowed_in": "infrared", "gruneisen_parameter": null, "slope_cm-1_per_GPa": null, "kinetic_energy_and_motion": "O 98%; stretches Zr–O"}, {"frequency_cm-1": 507, "symmetry": "A2u", "allowed_in": "infrared", "gruneisen_parameter": null, "slope_cm-1_per_GPa": null, "kinetic_energy_and_motion": "O 98%; stretches Zr–O"}, {"frequency_cm-1": 542, "symmetry": "B1g", "allowed_in": "Raman", "gruneisen_parameter": null, "slope_cm-1_per_GPa": null, "kinetic_energy_and_motion": "O 100%; stretches Zr–O"}, {"frequency_cm-1": 548, "symmetry": "A2g", "allowed_in": "neither Raman nor infrared", "gruneisen_parameter": null, "slope_cm-1_per_GPa": null, "kinetic_energy_and_motion": "O 100%; stretches Zr–O"}, {"frequency_cm-1": 790, "symmetry": "A2g", "allowed_in": "neither Raman nor infrared", "gruneisen_parameter": null, "slope_cm-1_per_GPa": null, "kinetic_energy_and_motion": "O 100%; stretches Zr–O"}], "bulk_modulus_GPa": 163, "percent_change_of_axes_for_1_percent_of_volume": {"a": 0.39, "c": 0.23}}, "measured": ["Measured on PbZrO3 (orthorhombic (I), Pbam): bulk modulus 154 GPa (K0' fixed at 4, Birch-Murnaghan fit, X-ray diffraction).", "Measured on PbZrO3 (Pbam): bulk modulus 102 GPa."], "ground_state": {"method": "r²SCAN", "program": "dft", "energy_above_hull_meV_per_atom": 56, "magnetic_order": "none"}, "notes_on_the_results": {"notes": ["An imaginary frequency means that in r²SCAN the crystal would distort along that vibration. Moving the atoms along the vibration at 102i cm⁻¹ would lower the space group to I4cm.", "No shift counts as a value, since the structure is unstable as calculated.", "Its harmonic spectrum, by frozen waves, has a mode of 110i cm⁻¹ at q = (1/2, 1/2, 0), so the crystal may distort at 0 K, and all of this is for the undistorted structure.", "The remaining notes are on the crystal's structure and ground state.", "Another structure of this formula, a measured one (COD 2003071) in space group Pbam, lies 22 meV per atom below the crystal."]}, "run_times": {"this_property": ["r²SCAN relaxation in a fixed cell, 5 runs (10 atoms, 7×7×7 k-mesh): from 6 s (1 step) to 9 s (3 steps) on 16 vCPUs (AMD EPYC), summing to 34 s.", "r²SCAN DFPT Γ-point phonons with their ground state, 3 runs (10 atoms, 5×5×5 k-mesh): 9 to 17 s each on 16 vCPUs, summing to 41 s.", "Together these used 20 vCPU-minutes."]}}